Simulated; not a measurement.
{"formula": "MgMnF6", "space_group": "R-3", "property": "quasiparticle band gap", "method": {"name": "G₀W₀ from r²SCAN, without phonons or spin–orbit coupling, but for the values that name the coupling", "program": "VASP 6.6.1", "known_error": "In our tests on 16 magnetic insulators of 3d metals, G₀W₀ from r²SCAN missed the measured gap, mostly an optical one, by 0.35 eV on average and by 1.1 at worst, and was usually too narrow."}, "notes": ["The d orbitals of Mn are filled as in the ground state, but neither r²SCAN nor G₀W₀ has a U.", "Excitations within a partly filled d shell can absorb light far below this gap.", "VASP gives the quasiparticle levels, in the ground state's magnetic order, and our own scripts extrapolate them in k-points and basis and interpolate them between k-points.", "Coordinates of k are in the reciprocal axes of the conventional cell.", "The remaining notes are on the crystal's structure and ground state.", "r²SCAN+U can choose the wrong magnetic order, or give one to a crystal that really has none."], "caution": "The crystal's structure or ground state is in some doubt; see the notes after the results.", "structure": {"cell": {"a": 4.965, "c": 13.161}, "sites": [["Mg", "3a", 0, 0, 0], ["Mn", "3b", 0, 0, 0.5], ["F", "18f", 0.0182, 0.3919, 0.2462]], "relaxed_in": "r²SCAN+U (U = 1.7 eV on Mn)", "starting_structure": "a calculated one from the Materials Project"}, "values": {"band_gap_eV": 6.46, "gap_type": "direct", "valence_top_at": "zone-boundary point k = (0, 0.5, 1)", "conduction_bottom_at": "zone-boundary point k = (0, 0.5, 1)", "least_direct_gap_eV": 6.46, "numerical_error_eV": 0.11, "band_gap_with_spin_orbit_eV": 6.46, "band_gap_in_r²SCAN_eV": 3.25, "distance_between_the_two_spins'_valence_tops_eV": 1.17, "distance_between_the_two_spins'_conduction_bottoms_eV": 0.25, "quasiparticle_weight_at_valence_top": 0.74, "quasiparticle_weight_at_conduction_bottom": 0.75}, "ground_state": {"method": "r²SCAN+U", "program": "our DFT code", "energy_above_hull_meV_per_atom": 0, "band_gap_eV": 3.56, "magnetic_order": "ferromagnetic", "kind_of_order_is_decided_in_this_method": false}, "notes_on_the_results": {"notes": ["Both edges belong to the majority spin.", "The valence top of the majority spin lies 1.17 eV above the other spin's, and the conduction bottom of the majority spin lies 0.25 eV below the other spin's. The two bottoms lie 0.79 eV apart in r²SCAN+U and 0.35 eV apart in r²SCAN.", "By their charge within the atoms' spheres, the states at the top are 47% F p and 46% Mn d, and those at the bottom 66% Mn d and 24% F p. Those at the other spin's bottom are 84% Mn d. In these runs r²SCAN's own gap is 3.25 eV. The electrons' permittivity ε∞, in the RPA on r²SCAN's orbitals, is 2.4 on the finest mesh. The quasiparticles' weights Z are 0.74 at the top and 0.75 at the bottom.", "Convergence: meshes of 8 and 16 k-points, with the screening and the empty bands cut off at 100 eV, put the two edge states 6.68 eV apart. Extrapolating the mesh changes that by −0.02 eV, and extrapolating the basis by −0.20 eV. These steps are numerical, and only their sum is G₀W₀'s gap. The basis's effect was found on a coarse mesh, with cutoffs of up to 400 eV, and carried to these states by a fit on their orbitals. The gap's numerical error is about ±0.11 eV, mostly from the basis. The error of the conduction bottoms' distance is about ±0.13 eV.", "With spin–orbit coupling and the spins along c, the gap is 6.46 eV and the two spins' conduction bottoms lie 0.23 eV apart. The shifts are those of like states in self-consistent r²SCAN+U, at the edges' k-points and others near them in energy. That run has a U of 4 eV, starts from the collinear filling of the d orbitals, and tries no other.", "The remaining notes are on the crystal's structure and ground state.", "The magnetic order is undecided, since the lowest states are too close to rank with confidence.", "The gap depends on the order: in r²SCAN+U and on the same k-points, another state, with opposed spins and no net moment, has a gap that is 0.13 eV wider."]}, "run_times": {"this_property": ["Our DFT code, r²SCAN+U single point with band energies (8 atoms, 8×8×8 k-mesh, bands at 2 k-points, spin-polarised): 21 s on 4 vCPUs (Intel Xeon Platinum 8375C)."]}}